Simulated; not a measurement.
{"material": "amorphous Si₅₅B₃₆Al₉ oxide", "family": "silicate glasses and oxynitrides", "design": {"base": "Si", "second": "B", "second_percent": 36, "third": "Al", "third_percent": 9, "fourth": null, "fourth_percent": 0, "nitrogen": 0}, "nominal_atomic_percent": {"Al": 3.24, "B": 12.97, "O": 63.96, "Si": 19.82}, "method": "One cell of this glass, which learned potentials quenched from the melt and DFT then relaxed. One cell's values scatter about the glass's. Springs kept the hot anions from pairing. So fast a quench leaves more disorder than a real glass has, and the composition may really crystallise or unmix. VASP then calculated the cells in r²SCAN+rVV10 at one k-point, without spin. A cell counts as relaxed if no force is over 0.15 eV/Å. A learned potential proposes how the ions follow a strain or a field, and directions in which it slides are pinned. That can leave one cell's modulus a fifth too high. The moduli are Voigt's averages, an upper bound. Neighbours are counted within 1.32 times the cation's usual distance to its three nearest anions, and their means are over the cations. The mean bond length averages each kind of bond's median. The formation energy is from the elements' crystals and molecules, whose runs had their own cutoff and k-meshes, with no correction. The electrons' responses are plain r²SCAN's. The spectrum is of independent electrons on a finer mesh, with the empty bands raised by HSE06's shift. Tauc's line is fitted where α is 30,000 to 200,000 per cm, and no gap is given where it ends well below the cells' lowest transitions. The index is at 633 nm, from ε∞ in a finite field, with that spectrum's dispersion.", "check_against_measurements": {"summary": "Against measurements on dense films and bulk glasses of oxides and oxynitrides, this method's mean error, and its root-mean-square error in a change, were: density 1% low and 5% (45 cases); Young's modulus 18% low and 21% (29 cases); index 1% high and 3% (34 cases); dielectric constant κ 3% low and 37% (76 cases); Tauc gap 13% low and 23% (31 cases, and 1 with no value). Over amorphous materials of all sorts, they were 1% high and 2% for 50 bond lengths, and 1% high and 13% for 53 coordination numbers. No formation energy or thermal conductivity was compared.", "properties": {"density": {"bar": "met", "least_change_taken_as_resolved": "12%"}, "Young's modulus": {"bar": "missed, with an error in a change of 21% (23% among films), against a bar of 11% and 64% for predicting no change", "least_change_taken_as_resolved": "26%"}, "refractive index": {"bar": "missed, with an error in a change of 4.1% among films, against a bar of 3.5% and 19% for predicting no change", "least_change_taken_as_resolved": "7%"}, "dielectric constant κ": {"bar": "missed, with an error in a change of 37% (45% among films), against a bar of 15% and 90% for predicting no change", "least_change_taken_as_resolved": "57%"}, "Tauc gap": {"bar": "missed, with an error in a change of 23%, against a bar of 9% and 39% for predicting no change", "least_change_taken_as_resolved": "26%"}, "mean bond length": {"bar": "missed, with an error in a change of 2.7% among films, against a bar of 2% and 22% for predicting no change", "least_change_taken_as_resolved": "4%"}, "mean coordination number": {"bar": "missed, with an error in a change of 13% (15% among films), against a bar of 10% and 69% for predicting no change", "least_change_taken_as_resolved": "17%"}}}, "atoms_in_the_cell": {"Al": 3, "B": 13, "O": 64, "Si": 20}, "density_g_per_cm3": 2.197, "youngs_modulus_gpa": 49.048, "mean_coordination": 3.639, "mean_bond_length_angstrom": 1.554, "formation_energy_ev_per_atom": -2.833, "static_dielectric_constant": 4.06, "refractive_index": 1.487, "tauc_gap_ev": 7.805, "bulk_modulus_gpa": 25.258, "shear_modulus_gpa": 20.848, "electronic_dielectric_constant": 2.189, "hse06_gap_between_levels_at_gamma_ev": 6.807, "failures": [], "structure_from_the_learned_potential": {"cubic_cell_side_angstrom": 11.118, "positions_angstrom": {"Al": [[4.166, 10.009, 1.176], [5.475, 8.484, 5.712], [6.813, 8.482, 0.501]], "B": [[4.021, 7.238, 7.637], [4.81, 5.297, 10.889], [1.891, 6.163, 2.756], [9.645, 5.047, 10.417], [5.622, 7.914, 9.707], [2.313, 8.625, 2.732], [6.821, 2.244, 0.007], [8.043, 4.957, 6.901], [8.8, 9.127, 4.331], [2.095, 10.311, 4.553], [6.315, 6.514, 3.88], [10.333, 6.065, 6.365], [0.873, 1.251, 2.142]], "O": [[4.073, 7.783, 6.43], [2.502, 0.5, 4.656], [1.593, 7.464, 2.949], [2.358, 0.505, 9.804], [10.938, 1.024, 2.981], [0.846, 0.834, 0.835], [9.955, 4.298, 9.334], [10.223, 2.877, 4.844], [5.577, 7.425, 10.963], [4.699, 0.061, 8.613], [5.581, 5.193, 3.764], [1.879, 9.559, 5.676], [7.37, 4.611, 8.031], [4.004, 9.713, 10.598], [6.743, 8.852, 9.65], [4.943, 7.595, 8.623], [0.569, 2.375, 9.864], [3.907, 0.555, 1.627], [1.636, 2.915, 5.54], [7.347, 11.117, 8.523], [6.456, 9.235, 6.915], [10.576, 5.201, 0.276], [5.246, 9.45, 4.264], [3.353, 8.673, 1.908], [6.823, 2.408, 1.369], [10.979, 3.082, 7.396], [5.964, 9.604, 1.644], [3.175, 5.683, 2.928], [6.13, 0.557, 3.153], [5.907, 2.238, 8.006], [3.515, 5.387, 10.438], [6.321, 7.066, 5.057], [2.812, 2.534, 0.275], [8.358, 5.536, 10.44], [6.134, 1.224, 10.522], [2.597, 9.632, 8.251], [6.965, 6.866, 2.759], [3.821, 1.821, 6.476], [1.877, 9.794, 3.325], [8.805, 8.849, 8.002], [5.1, 4.003, 6.139], [8.514, 1.667, 3.238], [4.178, 3.181, 2.516], [7.814, 9.819, 3.689], [1.899, 2.008, 2.614], [1.533, 0.664, 7.042], [9.322, 9.536, 5.522], [7.519, 3.098, 10.315], [3.72, 3.701, 8.36], [10.203, 3.436, 2.242], [7.575, 4.641, 5.63], [1.394, 4.689, 8.959], [8.381, 8.112, 1.111], [9.257, 7.995, 3.727], [9.195, 5.644, 6.996], [6.436, 2.878, 4.05], [5.769, 4.996, 9.957], [0.089, 5.166, 5.79], [0.032, 9.688, 7.509], [9.356, 5.876, 2.431], [10.602, 7.392, 6.436], [0.908, 5.266, 2.458], [3.118, 6.253, 7.92], [5.098, 5.171, 1.117]], "Si": [[6.043, 0.892, 8.909], [6.195, 4.115, 4.995], [4.633, 2.942, 7.283], [3.422, 10.507, 9.351], [3.29, 2.019, 1.769], [9.986, 2.273, 3.357], [4.409, 4.776, 2.495], [8.548, 7.258, 2.462], [6.288, 10.088, 3.251], [2.351, 1.501, 5.913], [0.218, 3.591, 8.885], [6.969, 1.881, 2.9], [7.284, 4.565, 9.658], [1.653, 1.578, 10.737], [9.959, 8.83, 6.852], [10.557, 4.968, 1.877], [0.17, 3.529, 5.874], [1.526, 10.152, 7.147], [2.97, 5.025, 8.94], [7.342, 9.52, 8.183]]}}, "structure_relaxed_by_dft": {"cubic_cell_side_angstrom": 11.095, "positions_angstrom": {"Al": [[4.168, 9.976, 1.165], [5.458, 8.468, 5.699], [6.814, 8.473, 0.482]], "B": [[3.999, 7.224, 7.616], [4.796, 5.287, 10.872], [1.878, 6.148, 2.759], [9.621, 5.042, 10.4], [5.588, 7.898, 9.696], [2.3, 8.606, 2.712], [6.807, 2.25, 0.02], [8.036, 4.956, 6.883], [8.789, 9.112, 4.319], [2.091, 10.299, 4.523], [6.301, 6.504, 3.878], [10.337, 6.062, 6.345], [0.863, 1.216, 2.144]], "O": [[4.053, 7.774, 6.409], [2.523, 0.505, 4.636], [1.571, 7.453, 2.938], [2.355, 0.49, 9.775], [10.899, 0.994, 2.982], [0.838, 0.806, 0.831], [9.913, 4.272, 9.322], [10.222, 2.878, 4.822], [5.563, 7.408, 10.955], [4.7, 0.065, 8.59], [5.555, 5.187, 3.766], [1.853, 9.548, 5.644], [7.36, 4.623, 8.015], [4.01, 9.676, 10.563], [6.728, 8.839, 9.636], [4.913, 7.592, 8.609], [0.553, 2.347, 9.835], [3.9, 0.543, 1.611], [1.662, 2.923, 5.528], [7.346, 0.007, 8.5], [6.438, 9.213, 6.904], [10.562, 5.192, 0.276], [5.225, 9.418, 4.246], [3.35, 8.641, 1.895], [6.802, 2.422, 1.381], [10.957, 3.081, 7.37], [5.961, 9.583, 1.633], [3.17, 5.684, 2.921], [6.106, 0.557, 3.149], [5.908, 2.252, 8.003], [3.496, 5.37, 10.431], [6.313, 7.056, 5.055], [2.787, 2.524, 0.276], [8.338, 5.549, 10.422], [6.129, 1.221, 10.508], [2.609, 9.602, 8.214], [6.954, 6.842, 2.756], [3.844, 1.814, 6.459], [1.875, 9.792, 3.289], [8.788, 8.821, 7.983], [5.082, 4.021, 6.148], [8.482, 1.673, 3.251], [4.158, 3.17, 2.516], [7.795, 9.804, 3.686], [1.886, 1.983, 2.613], [1.549, 0.67, 7.021], [9.314, 9.527, 5.508], [7.496, 3.11, 10.302], [3.694, 3.676, 8.363], [10.186, 3.401, 2.216], [7.558, 4.636, 5.614], [1.372, 4.675, 8.954], [8.371, 8.087, 1.1], [9.233, 7.972, 3.716], [9.193, 5.634, 6.96], [6.39, 2.873, 4.056], [5.752, 5.008, 9.931], [0.118, 5.165, 5.77], [0.033, 9.687, 7.508], [9.331, 5.838, 2.431], [10.599, 7.391, 6.423], [0.904, 5.238, 2.469], [3.107, 6.229, 7.906], [5.094, 5.152, 1.121]], "Si": [[6.043, 0.898, 8.894], [6.171, 4.118, 4.995], [4.627, 2.945, 7.282], [3.425, 10.476, 9.32], [3.277, 2.004, 1.767], [9.963, 2.258, 3.349], [4.394, 4.765, 2.495], [8.536, 7.228, 2.448], [6.272, 10.066, 3.242], [2.374, 1.504, 5.894], [0.2, 3.573, 8.868], [6.94, 1.886, 2.906], [7.266, 4.573, 9.638], [1.638, 1.555, 10.709], [9.949, 8.822, 6.839], [10.538, 4.938, 1.872], [0.19, 3.53, 5.853], [1.528, 10.133, 7.124], [2.947, 5.008, 8.933], [7.33, 9.501, 8.169]]}}, "run_times": ["melt and quench on the learned potential PET-MAD-S 1.6 (with VASP's single points, to correct its pressure), 6 runs (97 to 100 atoms): 3,544 to 7,635 s each on 4 vCPUs (AMD EPYC, Intel Xeon).", "r²SCAN+rVV10 relaxation in VASP, 6 runs (97 to 100 atoms): 315 to 943 s each on 16 vCPUs (AMD EPYC).", "r²SCAN response to a field in VASP, 4 runs (97 to 100 atoms): 749 to 1,608 s each on 16 vCPUs (AMD EPYC, Intel Xeon).", "r²SCAN response to a field in VASP (again, by damped steps, as the Born charges had missed their sum rule), 3 runs (100 atoms): 1,914 to 2,230 s each on 16 vCPUs (AMD EPYC).", "r²SCAN+rVV10 force constants in VASP, 4 runs (97 to 100 atoms): 461 to 818 s each on 16 vCPUs (AMD EPYC, Intel Xeon).", "r²SCAN+rVV10 elastic constants in VASP, 5 runs (97 to 100 atoms): 682 to 1,309 s each on 16 vCPUs (AMD EPYC, Intel Xeon).", "HSE06 levels in VASP, 4 runs (97 to 100 atoms): 123 to 192 s each on 16 vCPUs (AMD EPYC, Intel Xeon).", "r²SCAN optical spectrum in VASP, 4 runs (97 to 100 atoms): 514 to 651 s each on 16 vCPUs (AMD EPYC).", "r²SCAN+rVV10 elastic constants in VASP, with no result: 923 s on 16 vCPUs (AMD EPYC)."]}